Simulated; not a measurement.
{"formula": "HgSnS", "space_group": "P2_1/m", "property": "relaxed structure and formation energy", "method": {"name": "r²SCAN+rVV10", "program": "our DFT code", "known_error": "On compounds with a large volume per atom in our tests, it missed measured formation enthalpies by 0.06 eV per atom and volumes by 1.7% on average. Its competing phases and elements may have used one too. Put on one zero, their energies agreed within 0.13 meV per atom in nine of ten, but about one magnetic run in fifty ended in another state."}, "notes": ["The values with spin–orbit coupling rest on a further run, with no atom moved. All the others leave it out. In our tests on six compounds, our DFT code and VASP differed by 0.01 eV per atom on average in the coupling's effect on the formation energy.", "The hull is built from a list of measured and predicted phases of these elements, in the same method. Most of those were relaxed by a learned potential and then loosely by DFT, which in a few left the potential's cell as it was.", "Our list of phases has no other structure of this formula, so none was compared."], "caution": "Some of these results are doubtful; see the notes after them.", "structure": {"cell": {"a": 6.29, "b": 3.923, "c": 7.184, "beta": 112.18}, "sites": [["Hg", "2e", 0.072, 0.25, 0.3725], ["Sn", "2e", 0.2454, 0.25, 0.005], ["S", "2e", 0.5005, 0.25, 0.7837]], "relaxed_in": "r²SCAN+rVV10", "before_relaxation": {"source": "a calculated one from the Alexandria database", "space_group": "P2_1/m", "cell": {"a": 6.415, "b": 3.937, "c": 7.746, "beta": 112.74}, "sites": [["Hg", "2e", 0.0808, 0.25, 0.3715], ["Sn", "2e", 0.2493, 0.25, 0.0055], ["S", "2e", 0.4954, 0.25, 0.7953]]}}, "values": {"formation_energy_eV_per_atom": -0.256, "energy_above_hull_meV_per_atom": 92, "cohesive_energy_eV_per_atom": 2.68, "band_gap_eV": 0.0, "states_at_fermi_level_per_eV_per_atom": 0.04, "unenhanced_sommerfeld_coefficient_mJ_per_K2_per_mol_of_atoms": 0.09, "density_g_per_cm3": 7.11, "volume_Å3_per_atom": 27.36, "magnetic_order": "none", "formation_energy_with_spin_orbit_eV_per_atom": -0.235, "band_gap_with_spin_orbit_eV": 0.0, "states_at_fermi_level_with_spin_orbit_per_eV_per_atom": 0.05, "dimensions_of_bonding": 3, "is_polar": false, "nearest_neighbours_Å": {"Sn–S": 2.62, "Hg–Hg": 3.05}, "neighbours": {"Hg": "2 Hg at 3.05 Å, 1 S at 3.16 Å and 3 Sn (1 at 3.21 and 2 at 3.33 Å)", "Sn": "3 S (2 at 2.62 and 1 at 2.65 Å) and 3 Hg (1 at 3.21 and 2 at 3.33 Å)", "S": "3 Sn (2 at 2.62 and 1 at 2.65 Å) and 1 Hg at 3.16 Å"}, "shortest_distances_of_other_pairs_Å": {"Sn–Sn": 3.64}, "lowest_mixture_of_other_formulas": [{"formula": "SnS", "space_group": "Pnma", "share_of_atoms": 0.667, "formation_energy_eV_per_atom": -0.522, "structure_is_from": "the Materials Project"}, {"formula": "Hg", "share_of_atoms": 0.333}], "energy_above_that_mixture_meV_per_atom": 92}, "notes_on_the_results": {"notes": ["DFT reaches this structure both by itself and after a learned potential has taken the relaxation's first steps. No distortion of lower symmetry was looked for, except any that an order of spins or orbitals brings, so the crystal may be unstable against one.", "The states at the Fermi level are averaged over about 0.1 eV. Its bands overlap so little that this average may be what gives it most of them, so they and the Sommerfeld coefficient are only rough.", "Through its 3 S, Sn shares edges with 2 Sn, and corners with 2 Sn (Sn–S–Sn 97°). That count leaves out Hg.", "The formation energy is relative to solid Hg, grey Sn and orthorhombic S₈.", "No moments survive from a start with parallel spins.", "It has no gap, as the valence and conduction bands overlap, by at least 0.09 eV.", "With spin–orbit coupling it has no gap, as the valence and conduction bands overlap by at least 0.18 eV. Without it there is none, as they overlap by at least 0.09 eV. The two overlaps come from different k-points, so a change in them needn't all be the coupling's.", "Its bands, in r²SCAN+rVV10, touch or overlap only slightly, and that functional can close a real gap."]}, "run_times": {"relaxation_and_ground_state": ["The learned potential PET-MAD, first guess at the structure, which DFT may not use (6 atoms): 11 s on 4 vCPUs (Intel Xeon).", "Our DFT code, r²SCAN+rVV10 single point, 6 runs (6 atoms): from 7 s (54 k-points, spin-polarised) to 13 s (288 k-points) on 4 vCPUs, summing to 55 s.", "Our DFT code, r²SCAN+rVV10 relaxation, 3 runs (6 atoms): from 10 s (120 k-points, 9 steps) to 17 s (120 k-points, 11 steps) on 16 vCPUs (AMD EPYC), summing to 41 s.", "Our DFT code, r²SCAN+rVV10 relaxation, 2 runs (6 atoms): 11 s (48 k-points, 8 steps) and 12 s (54 k-points, 6 steps) on 4 vCPUs.", "Our DFT code, r²SCAN+rVV10 single point with band energies, 2 runs (6 atoms, 140 k-points): 5 s (bands at 219 k-points) and 17 s (bands at 1,307 k-points) on 16 vCPUs (AMD EPYC).", "Our DFT code, r²SCAN+rVV10 single point with band energies, 2 runs (6 atoms, 140 k-points): 6 s (bands at 15 k-points) and 8 s (bands at 31 k-points) on 4 vCPUs (Intel Xeon).", "Our DFT code, r²SCAN+rVV10 single point with density of states (6 atoms, 128 k-points, 1,024-point k-mesh for the density of states): 7 s on 16 vCPUs (AMD EPYC).", "Our DFT code, r²SCAN+rVV10+SOC single point with density of states (6 atoms, 128 k-points, 1,024-point k-mesh for the density of states): 67 s on 16 vCPUs (AMD EPYC).", "Our DFT code, r²SCAN+rVV10+SOC single point with band energies (6 atoms, 128 k-points, bands at 16 k-points): 8 s on 16 vCPUs (AMD EPYC).", "Together these used 46 vCPU-minutes."]}}